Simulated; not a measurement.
{"formula": "Ra3CdNb2O9", "space_group": "P-3m1", "property": "relaxed structure and formation energy", "method": {"name": "r²SCAN", "program": "dft", "known_error": "On oxides and halides in our tests, it missed measured formation enthalpies by 0.07 eV per atom and volumes by 1% on average."}, "notes": ["A learned potential took the relaxation's first steps, and DFT finished it. No distortion of lower symmetry was looked for, except any that an order of spins or orbitals brings, so the crystal may be unstable against one.", "The values with spin–orbit coupling rest on a further run, with no atom moved. All the others leave it out.", "The hull is built from a list of measured and predicted phases of these elements, in the same method. Most of those were relaxed by a learned potential and then loosely by DFT, which in a few left the potential's cell as it was.", "In our tests the cohesive energies of 22 transition metals missed by 0.4 eV per atom on average, and a compound carries its elements' errors in proportion.", "A label such as Ra1 counts that element's sites, in the structure's order.", "The formation energy is relative to bcc Ra, hcp Cd, bcc Nb and O₂ molecules.", "Our list of phases has no other structure of this formula, so none was compared.", "Nearly all the compounds of Ra from which the hull is built are copies of like elements' compounds, so a missing competing phase is likelier than usual.", "Radium has no stable isotope, so this crystal is radioactive.", "In a wide-gap oxide of Ti, V, Nb, Ta, Mo or W, the gap in r²SCAN is typically 0 to 15% below the measured edge of absorption, by our tests."], "structure": {"cell": {"a": 5.96, "c": 7.345}, "sites": [["Ra", "1a", 0, 0, 0], ["Ra", "2d", "1/3", "2/3", 0.3334], ["Cd", "1b", 0, 0, 0.5], ["Nb", "2d", "1/3", "2/3", 0.8304], ["O", "3e", 0.5, 0, 0], ["O", "6i", 0.1781, 0.8219, 0.6866]], "relaxed_in": "r²SCAN", "before_relaxation": {"source": "a guess, made by putting other elements into another crystal's structure, with its cell estimated from like compounds, by learned potentials and a fit to DFT's volumes", "space_group": "P-3m1", "cell": {"a": 5.978, "c": 7.368}, "sites": [["Ra", "1a", 0, 0, 0], ["Ra", "2d", "1/3", "2/3", 0.3308], ["Cd", "1b", 0, 0, 0.5], ["Nb", "2d", "1/3", "2/3", 0.8312], ["O", "3e", 0.5, 0, 0], ["O", "6i", 0.1778, 0.8222, 0.6881]]}}, "values": {"formation_energy_eV_per_atom": -2.899, "energy_above_hull_meV_per_atom": 0, "cohesive_energy_eV_per_atom": 5.83, "band_gap_eV": 3.5, "gap_is_direct": false, "least_direct_gap_eV": 3.57, "density_g_per_cm3": 8.23, "volume_Å3_per_atom": 15.06, "magnetic_order": "none", "formation_energy_with_spin_orbit_eV_per_atom": -2.897, "band_gap_with_spin_orbit_eV": 3.45, "least_direct_gap_with_spin_orbit_eV": 3.51, "dimensions_of_bonding": 3, "is_polar": false, "nearest_neighbours_Å": {"Nb–O": 1.92, "Cd–O": 2.29, "Ra–O": 2.95}, "neighbours": {"Ra1": "12 O (6 at 2.95 and 6 at 2.98 Å) [RaO₁₂ cuboctahedron]", "Ra2": "12 O (9 at 2.99 and 3 at 3.05 Å) [RaO₁₂ cuboctahedron]", "Cd": "6 O at 2.29 Å [CdO₆ octahedron]", "Nb": "6 O (3 at 1.92 and 3 at 2.12 Å) [NbO₆ octahedron, uneven bonds]", "O1": "2 Nb at 2.12 Å (180° apart) and 4 Ra (2 at 2.98 and 2 at 2.99 Å)", "O2": "1 Nb at 1.92 Å, 1 Cd at 2.29 Å (Nb–O–Cd 177°) and 4 Ra (1 at 2.95, 2 at 2.99 and 1 at 3.05 Å)"}, "shortest_distances_of_other_pairs_Å": {"Ra–Nb": 3.65, "Ra–Cd": 3.65}, "lowest_mixture_of_other_formulas": [{"formula": "Ra3Nb2O8", "space_group": "R-3m", "share_of_atoms": 0.867, "formation_energy_eV_per_atom": -3.097, "structure_is_by_analogy": true}, {"formula": "CdO", "space_group": "Fm-3m", "share_of_atoms": 0.133, "formation_energy_eV_per_atom": -1.257, "structure_is_from": "the Materials Project"}], "energy_above_that_mixture_meV_per_atom": -48}, "notes_on_the_results": {"notes": ["Through its 12 O, Ra1 shares faces with 6 Ra, 2 Cd and 6 Nb, and corners with 12 Ra. Through its 12 O, Ra2 shares faces with 6 Ra, 3 Cd and 5 Nb, and corners with 12 Ra. Through its 6 O, Cd shares faces with 8 Ra, and corners with 6 Nb. Through its 6 O, Nb shares faces with 8 Ra, and corners with 3 Cd and 3 Nb (Nb–O–Nb 180°).", "The relaxed crystal is itself among the listed phases, one built by analogy with a form of Ba₃CdNb₂O₉.", "No moments survive from a start with parallel spins.", "The band gap is indirect, from A to Γ. The least direct gap lies at A."]}, "run_times": {"relaxation_and_ground_state": ["The learned potential PET-MAD, first guess at the structure, which DFT may not use (15 atoms): 10 s on 4 vCPUs (AMD EPYC).", "r²SCAN single point, 3 runs (15 atoms): from 11 s (36 k-points) to 34 s (36 k-points, spin-polarised) on 4 vCPUs (Intel Xeon), summing to 78 s.", "r²SCAN relaxation (15 atoms, 36 k-points, 8 steps): 73 s on 4 vCPUs (Intel Xeon).", "r²SCAN single point with band energies, 2 runs (15 atoms, 48 k-points): 16 s (bands at 8 k-points) and 24 s (bands at 39 k-points) on 4 vCPUs (Intel Xeon).", "r²SCAN+SOC single point with band energies (15 atoms, 36 k-points, bands at 9 k-points): 14 s on 16 vCPUs (AMD EPYC).", "Together these used 17 vCPU-minutes."]}}